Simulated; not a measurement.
{"formula": "Zr3Rh2Pd", "space_group": "P4/mmm", "property": "Bader charges", "method": {"name": "r²SCAN, with Bader's analysis of the density", "program": "our DFT code", "known_error": "In our tests on over 100 crystals, our DFT code's and VASP's mean charges of an element differed by 0.01 e in the median, and by about 0.3 e at most, in perchlorates, where our DFT code's match a calculation with all the electrons."}, "notes": ["A Bader charge is not an oxidation state: in a salt it's usually smaller, and in an alloy it also counts how the atoms share the space.", "Our own script averages the atoms' charges, and gives any maximum of the density on a bond between two like atoms of a non-metal or metalloid to those atoms.", "Electrons between the atoms, as in an electride, count as an atom's unless the density has a maximum there."], "values": {"mean_charges_e": {"Zr": 1.56, "Rh": -1.61, "Pd": -1.44}, "mean_basin_volumes_Å3": {"Zr": 13.9, "Rh": 21.9, "Pd": 22.3}}, "structure": {"cell": {"a": 3.256, "c": 10.176}, "sites": [["Zr", "1a", 0, 0, 0], ["Zr", "2g", 0, 0, 0.326], ["Rh", "2h", 0.5, 0.5, 0.1607], ["Pd", "1d", 0.5, 0.5, 0.5]], "relaxed_in": "r²SCAN", "starting_structure": "a calculated one from the Alexandria database"}, "ground_state": {"method": "r²SCAN", "program": "our DFT code", "energy_above_hull_meV_per_atom": 82, "magnetic_order": "none"}, "run_times": {"this_property": ["Our DFT code, r²SCAN single point with Bader charges (6 atoms, 864 k-points): 13 s on 4 vCPUs (AMD EPYC)."]}}